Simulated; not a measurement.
{"formula": "NiWO4", "space_group": "P2/c", "property": "core-level shift in X-ray photoemission", "of": {"line": "O 1s", "reference": "IrO₂, in space group 136"}, "method": {"name": "r²SCAN without a U or spin–orbit coupling, with a core electron taken out of one atom in a supercell of 96 atoms, and the valence electrons relaxed (ΔSCF). Our own script subtracts the reference crystal's result", "program": "VASP 6.6.1, with our DFT code and pydefect 0.10.1 for a charged supercell's images", "known_error": "Our only tests on magnets were ten lines of Fe, Co, Ni, NiO, Co₃Sn₂S₂, CuBi₂O₄ and VN (to which r²SCAN gives moments), of which divalent Cu's lay 1.5 eV below the measured one, and the others from 0.7 below to 0.4 above, while in ionic oxides without moments most lines were about 1 eV too high."}, "notes": ["The spins were started in the crystal's antiferromagnetic order, but without its U. The reference, IrO₂, is calculated with no moments allowed, so any shift includes what the moments themselves do.", "The hole leaves the supercell charged. The screening part includes a correction of +0.38 eV for its periodic images, with the electrons' permittivity of 5.2 to 5.8 that our DFT code gives in PBEsol+U.", "Counted from the valence band's top, as the known error's measurements of such crystals are too, a shift tells as much of that top as of the atom's charge. Counted from the Fermi level, as most spectra are, the line would lie higher by up to that top's real distance from the conduction band. The top is r²SCAN's, whose error differs between kinds of state, so a small shift between two crystals with unlike tops may be the functional's.", "The sites of O are numbered as the structure lists them, and a value without a site is the mean over its atoms.", "A positive shift is a higher binding energy than the reference's. The initial-state part is from the level's depth in the ground state, and the screening part is positive where the hole is screened less well than in the reference. Satellites, vibrations and surfaces are left out.", "The level's depth is from the crystal's own cell, and the screening part from two runs of the supercell with the same settings, with the hole and without. There the hole's atom is a species of its own, and the others may have softer PAW files.", "The reference was calculated at its measured structure.", "The remaining notes are on the crystal's structure and ground state.", "In our tests on oxides of divalent Mn or Ni, the gap in r²SCAN with a U was mostly too narrow, by up to 1.8 eV.", "r²SCAN+U can choose the wrong magnetic order, or give one to a crystal that really has none."], "values": {"binding_energy_from_the_valence_band_top_eV": 528.83, "binding_energy_shift_eV": -1.17, "initial_state_part_eV": -2.32, "screening_part_eV": 1.15, "binding_energy_from_the_valence_band_top_by_site_eV": {"O1": 529.0, "O2": 528.66}, "binding_energy_shift_by_site_eV": {"O1": -1.0, "O2": -1.34}, "initial_state_part_by_site_eV": {"O1": -2.12, "O2": -2.52}, "screening_part_by_site_eV": {"O1": 1.13, "O2": 1.18}, "counted_from": "the valence band's top", "reference_counted_from": "the Fermi level"}, "structure": {"cell": {"a": 4.611, "b": 5.674, "c": 4.918, "beta": 89.97}, "sites": [["Ni", "2e", 0, 0.158, 0.25], ["W", "2f", 0.5, 0.6799, 0.25], ["O", "4g", 0.2421, 0.1227, 0.5967], ["O", "4g", 0.2809, 0.392, 0.068]], "relaxed_in": "r²SCAN+U (U = 2.4 eV on Ni and 3 eV on W)", "starting_structure": "a measured one from the Crystallography Open Database"}, "ground_state": {"method": "r²SCAN+U", "program": "our DFT code", "energy_above_hull_meV_per_atom": 0, "magnetic_order": "antiferromagnetic"}, "run_times": {"this_property": ["Our DFT code, PBEsol+U DFPT permittivity and Born charges with their ground state (24 atoms, 72 k-points, spin-polarised): 6.8 min on 16 vCPUs (AMD EPYC).", "pydefect, image-charge correction: 1 s on 4 vCPUs (AMD EPYC).", "Its runs, timed or not, include those on its reference."]}}